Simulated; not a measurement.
{"formula": "LiAgIn2S4", "space_group": "I-42m", "property": "effective masses", "method": {"name": "r²SCAN without spin–orbit coupling or phonons, as the bare bands' conductivity masses, averaged over each edge's carriers at 300 K", "program": "The DFT code and BoltzTraP2 26.3.1", "known_error": "In our tests against HSE06 with spin–orbit coupling, r²SCAN's mean masses were 8% off for the electrons of 12 semiconductors and 13% off for the holes of nine, which were mostly too light."}, "notes": ["A carrier's mass is the harmonic mean over directions.", "The distance to the next band is the least at one k-point, among the states within 0.1 eV of the edge.", "Spin–orbit coupling on its heavy atoms can change the masses markedly.", "Spin–orbit coupling splits a degenerate valence top, and can make the holes' density-of-states mass lighter.", "The remaining notes are on the crystal's structure and ground state.", "r²SCAN puts Cu's and Ag's filled d levels too high, so such a compound's gap is typically 0.6 to 1.1 eV too narrow, and can close."], "caution": "The crystal's structure or ground state is in some doubt; see the notes after the results.", "structure": {"cell": {"a": 5.647, "c": 11.828}, "sites": [["Li", "2a", 0, 0, 0], ["Ag", "2b", 0, 0, 0.5], ["In", "4d", 0, 0.5, 0.25], ["S", "8i", 0.2401, 0.2401, 0.1255]], "relaxed_in": "r²SCAN", "starting_structure": "a calculated one from the Alexandria database"}, "values": {"electron_mass_mₑ": 0.24, "electron_masses_by_direction_mₑ": {"in the ab plane": 0.23, "along c": 0.25}, "electron_density_of_states_mass_mₑ": 0.23, "effective_density_of_conduction_states_at_300_K_per_cm3": 2.7e+18, "conduction_bottom_at": "Γ", "distance_to_the_next_conduction_band_eV": 1.78, "hole_mass_mₑ": 1.1, "hole_masses_by_direction_mₑ": {"in the ab plane": 0.94, "along c": 1.6}, "hole_density_of_states_mass_mₑ": 3.5, "effective_density_of_valence_states_at_300_K_per_cm3": 1.6e+20, "valence_top_at": "Γ", "distance_to_the_next_valence_band_eV": 0.0}, "ground_state": {"method": "r²SCAN", "program": "dft", "energy_above_hull_meV_per_atom": 6, "magnetic_order": "none"}, "notes_on_the_results": {"notes": ["Two bands meet at the valence top, to within 5 meV.", "The remaining notes are on the crystal's structure and ground state.", "Another structure of this formula, one from OQMD in space group I-4, lies 5 meV per atom below the crystal."]}, "run_times": {"this_property": ["r²SCAN single point with band energies (8 atoms, 75 k-points, bands at 38 k-points): 30 s on 4 vCPUs (Intel Xeon).", "r²SCAN single point with band energies, 5 runs (8 atoms, 75 k-points): from 14 s (bands at 320 k-points) to 18 s (bands at 174 k-points) on 16 vCPUs (Intel Xeon), summing to 79 s.", "BoltzTraP2, band interpolation and Boltzmann transport (8 atoms, 4 bands, 647 irreducible k-points): 17 s on 4 vCPUs (AMD EPYC).", "Together these used 24 vCPU-minutes."]}}